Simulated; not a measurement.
{"formula": "Sr3Ir3Si2", "space_group": "Pnma", "property": "electric field gradients and quadrupole couplings", "method": {"name": "r²SCAN", "program": "dft", "known_error": "These runs use's own PAW data, which differ from the ground state's."}, "notes": ["The gradients are for atoms at rest. Vzz is the tensor's principal value of largest size. A coupling is the size of eQVzz/h, for the isotope's tabulated quadrupole moment Q (Stone, IAEA, INDC(NDS)-0833, 2021). A site's number counts its element's sites in the structure's order.", "Spin–orbit coupling is left out, which can move the gradients at and beside Ir. In our tests it moved some heavy elements' by next to nothing, and Bi's in Bi₂Se₃ by over half."], "caution": "Some of these results are doubtful; see the notes after them.", "structure": {"cell": {"a": 7.966, "b": 14.605, "c": 6.023}, "sites": [["Sr", "4c", 0.1738, 0.25, 0.0827], ["Sr", "8d", 0.0204, 0.1104, 0.6306], ["Ir", "4c", 0.3241, 0.25, 0.5219], ["Ir", "8d", 0.1513, 0.0396, 0.1179], ["Si", "8d", 0.1344, 0.5921, 0.8772]], "relaxed_in": "r²SCAN", "starting_structure": "a calculated one from the Alexandria database"}, "values": {"sites": {"Sr1": {"Vzz_1e21_V_per_m2": -5.87, "asymmetry": 0.77, "isotope": "87Sr", "quadrupole_coupling_size_MHz": 43.3, "highest_NQR_line_MHz": 6.85}, "Sr2": {"Vzz_1e21_V_per_m2": -6.62, "asymmetry": 0.54, "isotope": "87Sr", "quadrupole_coupling_size_MHz": 48.8, "highest_NQR_line_MHz": 7.94}, "Ir1": {"Vzz_1e21_V_per_m2": -32.2, "asymmetry": 0.48, "Vzz_axis": "along b", "isotope": "191Ir", "quadrupole_coupling_size_MHz": 636, "highest_NQR_line_MHz": 330}, "Ir2": {"Vzz_1e21_V_per_m2": -27.1, "asymmetry": 0.6, "Vzz_axis": "towards a neighbouring Si", "isotope": "191Ir", "quadrupole_coupling_size_MHz": 535, "highest_NQR_line_MHz": 283}, "Si": {"Vzz_1e21_V_per_m2": 2.45, "asymmetry": 0.78}}}, "ground_state": {"method": "r²SCAN", "program": "dft", "energy_above_hull_meV_per_atom": 55, "magnetic_order": "none"}, "notes_on_the_results": {"notes": ["By Löwdin's projections in the DFT code, Ir1's d orbitals hold 8.30 electrons, and dxy + dx²−y² − (dxz + dyz)/2 − dz² is +0.21, with z along the axis of Vzz; Ir2's d orbitals hold 8.21 electrons, and dxy + dx²−y² − (dxz + dyz)/2 − dz² is +0.20, with z along the axis of Vzz. These counts move charge from anions to cations, so they compare only between sites with like neighbours, and to about 0.03 electron. A positive imbalance makes Vzz more positive, but uneven p orbitals, which aren't counted, often outweigh it.", "The gradient at Ir1 and Ir2 is less sure than the known error says.", "At Sr1, Sr2 and Si, a coarser mesh of k-points may change the gradient by up to a quarter, or by 0.04 × 10²¹ V/m² where it is small."]}, "run_times": {"this_property": ["r²SCAN single point with electric field gradients (32 atoms, 168 k-points): 2.3 min on 4 vCPUs (Intel Xeon).", "r²SCAN single point with electric field gradients on a coarser k-mesh as a check (32 atoms, 80 k-points): 56 s on 4 vCPUs (Intel Xeon).", "r²SCAN single point (32 atoms, 140 k-points): 58 s on 16 vCPUs (Intel Xeon).", "Together these used 28 vCPU-minutes."]}}